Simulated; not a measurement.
{"formula": "Mn3O4", "space_group": "I4_1/amd", "property": "refractive index and optical absorption", "method": {"name": "r²SCAN+U by independent particles, moved to HSE06's gap, without excitons, local fields, phonons or spin–orbit coupling", "program": "dft", "known_error": "We have no test on magnets, and in our tests on 54 other crystals with direct gaps over 1.2 eV, it missed the refractive index measured below the gap by 3% on average."}, "notes": ["In a magnet one shift for all transitions is crude, and those within an ion's own shell, which colour many such crystals, are missing. Its magnetic order, with its orbitals, has less symmetry than the given structure, and so adds to any difference between polarisations. Domains, or warmth, would average that part out.", "The onsets share the error of HSE06's gap. In our tests on 44 magnetic insulators of 3d metals, HSE06 missed the measured gap, mostly an edge of absorption, by 0.7 eV on average, and was usually too wide.", "Coordinates of k are in the reciprocal axes of the conventional cell.", "The remaining notes are on the crystal's structure and ground state.", "In our tests on oxides, the gap in r²SCAN with a U missed measured ones by 0.5 eV on average, and was about as often too wide as too narrow.", "r²SCAN+U can choose the wrong magnetic order, or give one to a crystal that really has none."], "caution": "Some of these results are doubtful; see the notes after them.", "values": {"refractive_index_at_long_wavelengths": 2.16, "electronic_permittivity": 4.65, "refractive_index_at_589_nm": 2.27, "refractive_index_at_589_nm_by_polarisation": {"across c": 2.38, "along c": 2.03}, "birefringence_at_long_wavelengths": 0.323, "birefringence_at_589_nm": 0.365, "abbe_number": 11, "onset_of_direct_absorption_at_1_per_μm_eV": 2.8, "onset_above_band_gap_eV": 0.04, "onset_of_direct_absorption_at_10_per_μm_eV": 3.39, "direct_absorption_at_589_nm_per_μm": 0, "efficiency_of_an_ideal_solar_cell_0.5_μm_thick_by_direct_absorption_percent": 6.8}, "measured": ["The measured refractive index is 2.15, for light polarised along c, for lithium light, by the immersion method, on a natural crystal (Larsen, 1921).", "The measured refractive index is 2.46, for light polarised in the basal plane, for lithium light, by the immersion method, on a natural crystal (Larsen, 1921).", "The exciton's binding lowers it too, and only some calculations include that. It can lie above a calculated one where the gap is indirect or forbidden, or where it is read from a Tauc plot, which depends on the kind of transition that is assumed.", "An index that is measured with visible or near-infrared light lies above its long-wavelength limit, and the more so the nearer the light is to the gap.", "Measured: refractive index 2.46.", "Measured: refractive index 2.46 (hausmannite, at 671 nm, in the basal plane).", "Measured: refractive index 2.45 (hausmannite, at 589 nm, in the basal plane).", "Measured: size of the birefringence 0.31 (hausmannite, at 589 nm).", "Measured: size of the birefringence 0.31 (hausmannite, at 589 nm, uniaxial negative)."], "structure": {"origin_choice": 2, "cell": {"a": 5.78, "c": 9.48}, "sites": [["Mn", "4a", 0, 0.75, 0.125], ["Mn", "8d", 0, 0, 0.5], ["O", "16h", 0, 0.0277, 0.258]], "relaxed_in": "r²SCAN+U (U = 1.7 eV on Mn)", "starting_structure": "a measured one from the Crystallography Open Database"}, "ground_state": {"method": "r²SCAN+U", "program": "dft", "energy_above_hull_meV_per_atom": 0, "magnetic_order": "antiferromagnetic"}, "notes_on_the_results": {"notes": ["Every transition is moved up by 1.32 eV, which makes the least direct gap 2.79 eV, as in HSE06. The band gap in HSE06 is 2.77 eV, and without phonons nothing is absorbed between the two.", "The transition across r²SCAN+U's least direct gap, at a point near k = (0.5, 0.5, 0.4), is weak: its Kane energy 2|p|²/m is 0.16 eV, as a mean over polarisations (0.01 across c and 0.48 along c). The first transition at that point whose mean Kane energy is 1 eV or more lies 3.05 eV higher.", "Some polarisation reaches 1 per μm at 2.79 eV, and at 3.04 eV all of them do, a spread of 0.25 eV. By axis, it is first reached at 2.98 eV across c and 2.79 eV along c.", "Up to 10 eV, the mean ε₂, smoothed, has peaks of 3.1 at 3.9 eV, 4.8 at 6.3 eV and 4.8 at 7.8 eV.", "Sunlight (AM1.5G) offers 3.4 mA/cm² above the band gap of 2.77 eV, of which a film 500 nm thick on a mirror, with no reflection at its front, absorbs 3.0. With only the radiative loss of a perfect absorber with that gap, a film's efficiency would be 6.8%.", "The order of its spins splits polarisations that the given structure makes alike, so the spread of the onsets is unsure, and the birefringence may owe something to that order.", "The remaining notes are on the crystal's structure and ground state.", "In its magnetic order, a distortion strains the crystal by up to 0.4% and shifts atoms by up to 0.02 Å, which is averaged out in the structure that is given."]}, "run_times": {"this_property": ["HSE06 single point with band energies (14 atoms, 4×4×4 k-mesh, bands at 4 k-points, spin-polarised): 8.5 min on 16 vCPUs (Intel Xeon).", "r²SCAN+U single point with independent-particle optics, 2 runs (14 atoms, 245 k-points, spin-polarised): 44 s (1 k-point for the optics, 48 empty bands) and 18 min (68 empty bands) on 16 vCPUs (Intel Xeon).", "Together these used 7.4 vCPU-hours."]}}